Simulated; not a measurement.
{"property": "core-level binding energies and their shifts (XPS)", "surface": "bare W(110)", "species": "Mo(CO)6 (hexacarbonylmolybdenum), after a reaction on the surface. It is split into C5MoO5 (bonded to the surface's W) and CO (bonded to the surface's W). Within the adsorbate 1 Mo–C bond opened.", "structure_from": "r²SCAN+rVV10 in our DFT code relaxed it, after a search with a learned potential. That search was for the whole adsorbate and met this product on the way, so other products may lie lower, and the barrier to it wasn't calculated. In that functional it lies at -6.02 eV from the clean slab and the free adsorbate.", "series": ["Core levels of the products of the adsorption of the metal carbonyls on bare W(110), changing the metal", "Core levels of the products of the adsorption of compounds of Mo on bare W(110), changing the ligands", "Core levels of the products of the adsorption of Mo(CO)6 on the close-packed faces of bare metals, changing the metal", "Core levels of the products of the adsorption of Mo(CO)6 on the metals, nitrides and oxides that meet in selective deposition, changing the surface"], "slab": "The slab was cut from the bulk crystal, with 4 atomic layers. The lowest 2 are held at the bulk's places. Here its cell has 64 W, Mo, 6 C and 6 O in all, on 1.13 nm², which makes 0.88 of the added species per nm².", "definition": "A binding energy is the energy that takes one electron out of that atom's core shell, with the other electrons relaxed and the nuclei held, as in the main line of an X-ray photoelectron spectrum (XPS). It counts from the Fermi level. For a shift from a gas, the clean face's work function is added. A shift is this line less the other, so that a positive one is a higher binding energy. Its initial-state part is the change in the depth of the shell's Kohn–Sham level without a hole, and its final-state part is the rest, which is negative where the hole is better screened. Satellites, multiplets and vibrations are left out.", "method": "Plane-wave PAW DFT in VASP 6.6.1, in r²SCAN, RPBE and PBEsol, all on that one structure, with a cutoff of 450 eV, real-space projectors, Gaussian smearing of 0.15 eV, a Γ-centred 3×3 mesh, and the Coulomb kernel cut off across the vacuum. The PAW files are W_sv_GW, Mo_sv, C and O. Each energy is the difference of two self-consistent total energies, with and without the hole (ΔSCF). The hole is spherical and has no spin, and the rest of the core is frozen. The runs have no spin. The electron goes to the Fermi level. Our own classical correction, for a charge and its mirror image with the calculated dipole, takes out the repulsion of the hole's periodic images. Charges are Bader's, from critic2, and count the hole's own. They're only a rough guide to a shift, since a hole makes its atom's basin swell, and the border between two atoms of one element moves easily. So a species' gain of Bader electrons overstates what the hole draws from the slab, most of all where its atom is bonded to the surface. A bond here is a distance within about 0.4 Å of the sum of two covalent radii.", "scale": "The calculation gives only differences, so each functional is made to match one measured line of each element, which no shift depends on: Mo 3d5/2 at 227.9 eV from the Fermi level in molybdenum (as given by the X-Ray Data Booklet); O 1s at 539.9 eV in H2O gas (as given by Ozaki et al., 2016); C 1s at 290.84 eV in CH4 gas (as given by Wang and Chong, 2025); W 4f7/2 at 31.4 eV from the Fermi level in tungsten (as given by the X-Ray Data Booklet).", "known_errors": "Our lab check was on faces of metals, clean and with atoms or small molecules. r²SCAN missed 19 measured shifts of the substrate's own top atoms by 0.07 eV on average, or 20% of their mean size (RPBE by 0.06 eV and PBEsol by 0.06 eV), and by 0.1 at most, and had the right sign in 15 of the 15 of 0.2 eV or more. It missed 34 binding energies by 0.20 eV on average, or 0.05% (RPBE by 0.26 eV and PBEsol by 0.27 eV), and by 0.7 at most. In a change of those from one species or surface to another it missed by 0.29 eV, or 23% of the changes' mean size. That met our own marks. It had no case like this one, with such a species on this sort of substrate, so these values' errors may be larger. A transition metal's own line in a compound is less sure: r²SCAN missed 6 measured shifts of Ti, Cr, Fe and Co between gases by 0.45 eV on average, or 18% (HSE06 by 0.30 eV). The scale of Mo is set in a metallic crystal, and carries over to other materials less well. On such scales r²SCAN's binding energies of gases were off from measurements by -0.1 to +0.1 eV for Sn, -1.2 to -0.3 eV for Ti, -1.1 to -0.3 eV for Cr, +0.3 to +0.4 eV for Fe and +0.2 to +0.9 eV for Co (at most 0.3%), and no other element was tested. A distance between such a line and another element's has that error too, and shifts between like compounds should be surer. On the molecules by which we chose the PAW files, r²SCAN's shifts differed on average from those of all-electron PySCF, whose whole core relaxes, by 0.17 eV for Mo (3%; 4 molecules; 0.04 eV in the final-state part alone), 0.03 eV for O (2%; 8 molecules; 0.05 eV in the final-state part alone), 0.05 eV for C (1%; 10 molecules; 0.03 eV in the final-state part alone) and 0.07 eV for W (1%; 4 molecules; 0.03 eV in the final-state part alone). In tests on Al, Cu or Ru, a line moved by 0.02 eV on average and 0.07 at most with the holes twice as far apart, at the same coverage (6 holes, in PBEsol); by 0.01 eV on average and 0.02 at most with a finer k-mesh (6 holes, in PBEsol); by 0.04 eV on average and 0.14 at most with a cutoff of 600 eV and exact projectors (6 holes, in r²SCAN). At the top of a tall species the holes' distance moved one by 0.11 eV. No thicker slab of a metal was tested. No shift of a surface species from a free molecule was checked against measurements, and such a one also has the error of the face's vacuum level. The lines are for this coverage, and include the field of the species in the other cells. In three PBEsol tests outside metals, a quarter of the coverage moved a line by 0.14 to 0.37 eV, or 14 to 27% of the species' change to the vacuum level. A line also depends on its structure: bonds 0.02 Å shorter moved one molecule's Hf 4f by 0.22 eV.", "substrate": {"about": "Its own lines are of a hole in a supercell of 64 atoms of the bulk crystal, at the slab's calculated lattice. The scales' crystals have lattices of their own, so even a pure metal's line can differ a little from the one that sets its scale.", "binding_energy_eV": {"W 4f7/2": {"r²SCAN": 31.39, "RPBE": 31.39, "PBEsol": 31.39}}, "clean_face's_work_function_eV": {"r²SCAN": 4.92, "RPBE": 4.68, "PBEsol": 4.92}, "work_function_with_the_species_in_r²SCAN_eV": 5.32}, "lines": [{"line": "Mo 3d5/2", "atom": "Mo1", "which_is": "Mo in C5MoO5, bonded to 5 C, and to 4 W of the surface", "atoms_like_it_with_itself": 1, "bond_lengths_ang": {"C": [2.05, 2.06, 2.06, 2.19, 2.19], "surface W": [2.73, 2.73, 2.89, 3.22]}, "height_over_the_clean_face's_outermost_heavy_atom_ang": 2.2, "binding_energy_eV": {"r²SCAN": 227.7, "RPBE": 227.72, "PBEsol": 227.68}, "shifts": [{"from": "free Mo(CO)6's Mo bonded to 6 C", "eV": {"r²SCAN": -2.23, "RPBE": -2.31, "PBEsol": -2.19}, "initial-state_part_in_r²SCAN_eV": 0.38, "final-state_part_in_r²SCAN_eV": -2.61}], "in_r²SCAN": {"bader_charge_without_and_with_the_hole_e": [1.1, 0.69], "species'_gain_of_bader_electrons_with_the_hole": 1.07, "correction_for_the_hole's_images_already_included_eV": 0.0}}, {"line": "O 1s", "atom": "O2", "which_is": "O in C5MoO5, bonded to C, and to W of the surface", "atoms_like_it_with_itself": 2, "bond_lengths_ang": {"C": [1.32], "surface W": [2.04]}, "height_over_the_clean_face's_outermost_heavy_atom_ang": 2.1, "binding_energy_eV": {"r²SCAN": 530.59, "RPBE": 530.66, "PBEsol": 530.81}, "shifts": [{"from": "free Mo(CO)6's O bonded to C", "eV": {"r²SCAN": -4.28, "RPBE": -4.23, "PBEsol": -4.07}, "initial-state_part_in_r²SCAN_eV": -1.15, "final-state_part_in_r²SCAN_eV": -3.13}], "in_r²SCAN": {"bader_charge_without_and_with_the_hole_e": [-1.11, -0.74], "species'_gain_of_bader_electrons_with_the_hole": 0.87, "correction_for_the_hole's_images_already_included_eV": 0.0}}, {"line": "C 1s", "atom": "C3", "which_is": "C in C5MoO5, bonded to O and Mo, and to 3 W of the surface", "atoms_like_it_with_itself": 2, "bond_lengths_ang": {"O": [1.32], "Mo": [2.19], "surface W": [2.19, 2.22, 2.25]}, "height_over_the_clean_face's_outermost_heavy_atom_ang": 1.5, "binding_energy_eV": {"r²SCAN": 284.37, "RPBE": 284.44, "PBEsol": 284.66}, "shifts": [{"from": "free Mo(CO)6's C bonded to O and Mo", "eV": {"r²SCAN": -4.12, "RPBE": -3.93, "PBEsol": -3.82}, "initial-state_part_in_r²SCAN_eV": -0.56, "final-state_part_in_r²SCAN_eV": -3.56}], "in_r²SCAN": {"bader_charge_without_and_with_the_hole_e": [-0.19, -0.74], "species'_gain_of_bader_electrons_with_the_hole": 1.11, "correction_for_the_hole's_images_already_included_eV": 0.0}}, {"line": "C 1s", "atom": "C4", "which_is": "C in CO, bonded to O, and to 3 W of the surface", "atoms_like_it_with_itself": 1, "bond_lengths_ang": {"O": [1.18], "surface W": [2.01, 2.58, 2.59]}, "height_over_the_clean_face's_outermost_heavy_atom_ang": 1.8, "binding_energy_eV": {"r²SCAN": 285.26, "RPBE": 285.16, "PBEsol": 285.38}, "shifts": [{"from": "free Mo(CO)6's C bonded to O and Mo", "eV": {"r²SCAN": -3.22, "RPBE": -3.21, "PBEsol": -3.1}, "initial-state_part_in_r²SCAN_eV": -0.31, "final-state_part_in_r²SCAN_eV": -2.91}], "in_r²SCAN": {"bader_charge_without_and_with_the_hole_e": [0.47, -0.17], "species'_gain_of_bader_electrons_with_the_hole": 1.09, "correction_for_the_hole's_images_already_included_eV": 0.0}}, {"line": "O 1s", "atom": "O5", "which_is": "O in CO, bonded to C", "atoms_like_it_with_itself": 1, "bond_lengths_ang": {"C": [1.18]}, "height_over_the_clean_face's_outermost_heavy_atom_ang": 2.8, "binding_energy_eV": {"r²SCAN": 530.97, "RPBE": 530.96, "PBEsol": 531.06}, "shifts": [{"from": "free Mo(CO)6's O bonded to C", "eV": {"r²SCAN": -3.9, "RPBE": -3.93, "PBEsol": -3.82}, "initial-state_part_in_r²SCAN_eV": -0.92, "final-state_part_in_r²SCAN_eV": -2.98}], "in_r²SCAN": {"bader_charge_without_and_with_the_hole_e": [-1.13, -0.75], "species'_gain_of_bader_electrons_with_the_hole": 1.0, "correction_for_the_hole's_images_already_included_eV": 0.0}}, {"line": "C 1s", "atom": "C6", "which_is": "C in C5MoO5, bonded to O and Mo", "atoms_like_it_with_itself": 3, "bond_lengths_ang": {"O": [1.14], "Mo": [2.06]}, "height_over_the_clean_face's_outermost_heavy_atom_ang": 3.0, "binding_energy_eV": {"r²SCAN": 285.87, "RPBE": 285.71, "PBEsol": 285.93}, "shifts": [{"from": "free Mo(CO)6's C bonded to O and Mo", "eV": {"r²SCAN": -2.61, "RPBE": -2.66, "PBEsol": -2.55}, "initial-state_part_in_r²SCAN_eV": -0.01, "final-state_part_in_r²SCAN_eV": -2.6}], "in_r²SCAN": {"bader_charge_without_and_with_the_hole_e": [0.87, 0.22], "species'_gain_of_bader_electrons_with_the_hole": 0.98, "range_of_the_like_atoms'_initial-state_shifts_from_this_one_eV": [0.0, 0.09], "correction_for_the_hole's_images_already_included_eV": 0.0}}, {"line": "O 1s", "atom": "O7", "which_is": "O in C5MoO5, bonded to C", "atoms_like_it_with_itself": 3, "bond_lengths_ang": {"C": [1.14]}, "height_over_the_clean_face's_outermost_heavy_atom_ang": 3.5, "binding_energy_eV": {"r²SCAN": 532.29, "RPBE": 532.24, "PBEsol": 532.33}, "shifts": [{"from": "free Mo(CO)6's O bonded to C", "eV": {"r²SCAN": -2.58, "RPBE": -2.65, "PBEsol": -2.55}, "initial-state_part_in_r²SCAN_eV": -0.23, "final-state_part_in_r²SCAN_eV": -2.35}], "in_r²SCAN": {"bader_charge_without_and_with_the_hole_e": [-1.15, -0.73], "species'_gain_of_bader_electrons_with_the_hole": 0.91, "range_of_the_like_atoms'_initial-state_shifts_from_this_one_eV": [0.0, 0.32], "correction_for_the_hole's_images_already_included_eV": -0.01}}, {"line": "W 4f7/2", "atom": "W8", "which_is": "surface W bonded to 10 W, and to 2 C and Mo of the species", "atoms_like_it_with_itself": 1, "bond_lengths_ang": {"W": "2.74 to 3.21", "species C": [2.22, 2.22], "species Mo": [2.89]}, "height_over_the_clean_face's_outermost_heavy_atom_ang": 0.1, "binding_energy_eV": {"r²SCAN": 31.19, "RPBE": 31.2, "PBEsol": 31.2}, "shifts": [{"from": "the substrate's own line", "eV": {"r²SCAN": -0.2, "RPBE": -0.19, "PBEsol": -0.19}, "initial-state_part_in_r²SCAN_eV": -0.09, "final-state_part_in_r²SCAN_eV": -0.11}], "in_r²SCAN": {"bader_charge_without_and_with_the_hole_e": [0.42, -0.16], "correction_for_the_hole's_images_already_included_eV": 0.0}}, {"line": "W 4f7/2", "atom": "W9", "which_is": "surface W bonded to 10 W, and to C and Mo of the species", "atoms_like_it_with_itself": 3, "bond_lengths_ang": {"W": "2.66 to 3.26", "species C": [2.25], "species Mo": [2.73]}, "height_over_the_clean_face's_outermost_heavy_atom_ang": 0.0, "binding_energy_eV": {"r²SCAN": 31.14, "RPBE": 31.15, "PBEsol": 31.15}, "shifts": [{"from": "the substrate's own line", "eV": {"r²SCAN": -0.26, "RPBE": -0.24, "PBEsol": -0.24}, "initial-state_part_in_r²SCAN_eV": -0.15, "final-state_part_in_r²SCAN_eV": -0.11}], "in_r²SCAN": {"bader_charge_without_and_with_the_hole_e": [0.2, -0.41], "correction_for_the_hole's_images_already_included_eV": 0.0}}, {"line": "W 4f7/2", "atom": "W10", "which_is": "surface W bonded to 10 W, and to O and C of the species", "atoms_like_it_with_itself": 2, "bond_lengths_ang": {"W": "2.74 to 3.19", "species O": [2.04], "species C": [2.19]}, "height_over_the_clean_face's_outermost_heavy_atom_ang": 0.1, "binding_energy_eV": {"r²SCAN": 31.58, "RPBE": 31.56, "PBEsol": 31.56}, "shifts": [{"from": "the substrate's own line", "eV": {"r²SCAN": 0.18, "RPBE": 0.17, "PBEsol": 0.17}, "initial-state_part_in_r²SCAN_eV": 0.28, "final-state_part_in_r²SCAN_eV": -0.1}], "in_r²SCAN": {"bader_charge_without_and_with_the_hole_e": [0.47, -0.1], "correction_for_the_hole's_images_already_included_eV": 0.0}}, {"line": "W 4f7/2", "atom": "W11", "which_is": "surface W bonded to 10 W, and to C of the species", "atoms_like_it_with_itself": 2, "bond_lengths_ang": {"W": "2.65 to 3.19", "species C": [2.59]}, "height_over_the_clean_face's_outermost_heavy_atom_ang": 0.0, "binding_energy_eV": {"r²SCAN": 31.13, "RPBE": 31.15, "PBEsol": 31.17}, "shifts": [{"from": "the substrate's own line", "eV": {"r²SCAN": -0.26, "RPBE": -0.24, "PBEsol": -0.23}, "initial-state_part_in_r²SCAN_eV": -0.08, "final-state_part_in_r²SCAN_eV": -0.18}], "in_r²SCAN": {"bader_charge_without_and_with_the_hole_e": [0.07, -0.5], "correction_for_the_hole's_images_already_included_eV": 0.0}}], "agreement_of_the_functionals": {"shifts_whose_sign_they_agree_on": 11, "shifts_whose_sign_they_disagree_on": 0, "their_mean_span": "0.10 eV, or 5% of the shifts' mean size"}, "clean_face's_top_atoms'_binding_energies_in_r²SCAN_eV": ["W bonded to 10 W, 0.0 Å deep: 31.16", "W bonded to 14 W, 2.2 Å deep: 31.40"], "structure": {"about": "In Å, with z along the outward normal. The atoms with lines are numbered, and the rest of the species and the slab's nearest atoms follow.", "cell_ang": [[10.951, 0.0, 0.0], [-3.65, 10.325, 0.0], [0.0, 0.0, 22.0]], "atoms": ["Mo1 0.00 0.00 0.00", "O2 -3.08 -1.04 -0.09", "C3 -2.02 -0.51 -0.67", "C4 3.04 -2.16 -0.41", "O5 3.51 -2.50 0.62", "C6 1.83 0.47 0.82", "O7 2.81 0.73 1.34", "W8 -1.64 1.16 -2.07", "W9 1.21 1.14 -2.17", "W10 -3.43 -1.46 -2.06", "W11 4.77 -1.42 -2.18", "C -0.19 2.08 -0.67", "O -0.04 3.25 -0.09", "C -0.96 0.68 1.68", "O -1.53 1.07 2.59", "C 0.16 -1.88 0.82", "O 0.23 -2.90 1.34", "W 2.05 -1.45 -2.01", "W 0.23 3.72 -2.05", "W -0.67 -1.52 -2.17", "W 2.93 -4.03 -2.18", "W 5.71 -0.17 -4.33", "W 3.87 1.16 -2.20", "W 3.84 -2.72 -4.33", "W 2.04 2.46 -4.36", "W 0.22 -0.16 -4.33", "W -2.53 -4.04 -2.22", "W -4.38 1.18 -2.18", "W -2.57 3.73 -2.18", "W 5.68 -4.02 -2.22", "W -0.67 2.44 -4.35", "W -2.52 -0.17 -4.35", "W -4.36 -2.74 -4.37", "W 2.95 -0.14 -4.35", "W -3.42 2.42 -4.32", "W 2.96 3.73 -2.22", "W -1.64 -2.74 -4.36"]}, "run_times": ["the ground state of a slab in VASP, in PBEsol and then RPBE and then r²SCAN (77 atoms): 7,910 s on 16 vCPUs (AMD EPYC).", "a core hole of a slab in VASP, in PBEsol and then RPBE and then r²SCAN, 11 runs (77 atoms): 2,828 to 12,827 s each on 16 vCPUs (AMD EPYC, Intel Xeon)."]}